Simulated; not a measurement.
{"series": "AlN with 8 Y on cation sites, in a cell of 48 formula units, as a film", "what_changes": "the strain", "about": "These values are gathered from the members' own records, and the series may have further members that aren't given here. A pair of members is compared in the methods that have both. The methods disagree on it if two put it in opposite orders, each by more than any stated margin, and it's otherwise too close to tell if one is within that margin. Signs are counted likewise. A percentage is null where the mean size is within the margin. Agreement between methods doesn't show that they're right.", "quantities": [{"quantity": "the wurtzite phase's gap, in eV", "methods_and_checks": ["DFT, from structures that the learned potential PET-MAD proposed. Each semilocal functional has its own relaxations, and any other method is a single point on those of r²SCAN+rVV10. A film is a bulk cell, strained from its own composition's stress-free wurtzite phase. The gap counts a defect's level. The nearest checks against measurements follow. The HSE06 gap, against AlScN, AlBN, AlYN and ZnMgO films: 12% off on 13 values (mark 10%); the changes are 39% off; 7 of 8 go the right way. This missed our marks."], "members": [{"member": "-3%", "r²SCAN+rVV10": 3.94, "r²SCAN": 3.96, "PBEsol": 3.3, "LDA": 3.48, "HSE06": 4.7}, {"member": "-2%", "r²SCAN+rVV10": 3.93, "r²SCAN": 3.96, "PBEsol": 3.3, "LDA": 3.49, "HSE06": 4.7}, {"member": "-1%", "r²SCAN+rVV10": 3.91, "r²SCAN": 3.94, "PBEsol": 3.28, "LDA": 3.46, "HSE06": 4.68}, {"member": "0%", "r²SCAN+rVV10": 3.88, "r²SCAN": 3.9, "PBEsol": 3.25, "LDA": 3.41, "HSE06": 4.65}, {"member": "1%", "r²SCAN+rVV10": 3.82, "r²SCAN": 3.84, "PBEsol": 3.2, "LDA": 3.35, "HSE06": 4.58}, {"member": "2%", "r²SCAN+rVV10": 3.73, "r²SCAN": 3.75, "PBEsol": 3.1, "LDA": 3.28, "HSE06": 4.45}, {"member": "3%", "r²SCAN+rVV10": 3.56, "r²SCAN": 3.58, "PBEsol": 2.92, "LDA": 3.11, "HSE06": 4.27}], "agreement": {"margin": 0.03, "all methods": {"on_each_member's_sign": {"agree": 7, "disagree": 0}, "on_each_pair's_order": {"agree": 17, "disagree": 0, "too_close_to_tell": 4}}, "r²SCAN against r²SCAN+rVV10": {"on_each_member's_sign": {"agree": 7, "disagree": 0}, "on_each_pair's_order": {"agree": 17, "disagree": 0, "too_close_to_tell": 4}, "mean_difference": 0.0229, "mean_absolute_difference_as_percent_of_the_mean_size": 0.6, "mean_absolute_difference_in_changes_between_members_as_percent_of_their_mean_size": 3.1}, "PBEsol against r²SCAN+rVV10": {"on_each_member's_sign": {"agree": 7, "disagree": 0}, "on_each_pair's_order": {"agree": 17, "disagree": 0, "too_close_to_tell": 4}, "mean_difference": -0.631, "mean_absolute_difference_as_percent_of_the_mean_size": 16.5, "mean_absolute_difference_in_changes_between_members_as_percent_of_their_mean_size": 4.9}, "LDA against r²SCAN+rVV10": {"on_each_member's_sign": {"agree": 7, "disagree": 0}, "on_each_pair's_order": {"agree": 17, "disagree": 0, "too_close_to_tell": 4}, "mean_difference": -0.456, "mean_absolute_difference_as_percent_of_the_mean_size": 11.9, "mean_absolute_difference_in_changes_between_members_as_percent_of_their_mean_size": 8.6}, "HSE06 against r²SCAN+rVV10": {"on_each_member's_sign": {"agree": 7, "disagree": 0}, "on_each_pair's_order": {"agree": 17, "disagree": 0, "too_close_to_tell": 4}, "mean_difference": 0.751, "mean_absolute_difference_as_percent_of_the_mean_size": 19.6, "mean_absolute_difference_in_changes_between_members_as_percent_of_their_mean_size": 17.8}}}, {"quantity": "the barrier to uniform reversal by the layered hexagonal structure, in meV per formula unit", "methods_and_checks": ["DFT, from structures that the learned potential PET-MAD proposed. Each semilocal functional has its own relaxations, and any other method is a single point on those of r²SCAN+rVV10. A film is a bulk cell, strained from its own composition's stress-free wurtzite phase. A barrier is its top over the starting state, so it leaves out the larger climb from any lower structure on the way. Barriers have no measured values. The nearest checks against measurements follow, for r²SCAN+rVV10. The steepest slope of a uniform reversal's energy against its polarisation, in stress-free cells, against alloy films' coercive fields: 4.0 times as large on 9 values (mark 50%). This missed our marks. In clamped AlScN it's 6 times. Films switch by nuclei and moving walls. That slope's relative changes, against those of coercive fields: the changes are 39% off; 12 of 14 go the right way. This met our marks."], "members": [{"member": "-3%", "r²SCAN+rVV10": 574.8, "r²SCAN": 564.4, "PBEsol": 546.3, "LDA": 565.3, "HSE06": 565.0}, {"member": "-2%", "r²SCAN+rVV10": 535.0, "r²SCAN": 532.2, "PBEsol": 494.2, "LDA": 509.9, "HSE06": 524.9}, {"member": "-1%", "r²SCAN+rVV10": 466.0, "r²SCAN": 466.6, "PBEsol": 422.8, "LDA": 434.9, "HSE06": 456.6}, {"member": "0%", "r²SCAN+rVV10": 399.2, "r²SCAN": 402.1, "PBEsol": 355.3, "LDA": 364.3, "HSE06": 390.7}, {"member": "1%", "r²SCAN+rVV10": 336.2, "r²SCAN": 340.8, "PBEsol": 292.7, "LDA": 299.0, "HSE06": 328.8}, {"member": "2%", "r²SCAN+rVV10": 277.3, "r²SCAN": 283.3, "PBEsol": 235.0, "LDA": 238.9, "HSE06": 270.9}, {"member": "3%", "r²SCAN+rVV10": 222.3, "r²SCAN": 229.2, "PBEsol": 181.8, "LDA": 183.6, "HSE06": 216.9}], "agreement": {"margin": 2.0, "all methods": {"on_each_member's_sign": {"agree": 7, "disagree": 0}, "on_each_pair's_order": {"agree": 21, "disagree": 0}}, "r²SCAN against r²SCAN+rVV10": {"on_each_member's_sign": {"agree": 7, "disagree": 0}, "on_each_pair's_order": {"agree": 21, "disagree": 0}, "mean_difference": 1.11, "mean_absolute_difference_as_percent_of_the_mean_size": 1.2, "mean_absolute_difference_in_changes_between_members_as_percent_of_their_mean_size": 4.3}, "PBEsol against r²SCAN+rVV10": {"on_each_member's_sign": {"agree": 7, "disagree": 0}, "on_each_pair's_order": {"agree": 21, "disagree": 0}, "mean_difference": -40.4, "mean_absolute_difference_as_percent_of_the_mean_size": 10.1, "mean_absolute_difference_in_changes_between_members_as_percent_of_their_mean_size": 3.2}, "LDA against r²SCAN+rVV10": {"on_each_member's_sign": {"agree": 7, "disagree": 0}, "on_each_pair's_order": {"agree": 21, "disagree": 0}, "mean_difference": -30.7, "mean_absolute_difference_as_percent_of_the_mean_size": 7.6, "mean_absolute_difference_in_changes_between_members_as_percent_of_their_mean_size": 7.1}, "HSE06 against r²SCAN+rVV10": {"on_each_member's_sign": {"agree": 7, "disagree": 0}, "on_each_pair's_order": {"agree": 21, "disagree": 0}, "mean_difference": -8.14, "mean_absolute_difference_as_percent_of_the_mean_size": 2.0, "mean_absolute_difference_in_changes_between_members_as_percent_of_their_mean_size": 1.3}}}, {"quantity": "the barrier on the lowest free path found, in meV per formula unit", "methods_and_checks": ["DFT, from structures that the learned potential PET-MAD proposed. Each semilocal functional has its own relaxations, and any other method is a single point on those of r²SCAN+rVV10. A film is a bulk cell, strained from its own composition's stress-free wurtzite phase. A barrier is its top over the starting state, so it leaves out the larger climb from any lower structure on the way. On a free path the rows of atoms needn't reverse in step, so its barrier depends on the cell's size. The main method is r²SCAN+rVV10. The other methods have only the saddle that is highest in the main one. Barriers have no measured values. The nearest checks against measurements follow, for r²SCAN+rVV10. The steepest slope of a uniform reversal's energy against its polarisation, in stress-free cells, against alloy films' coercive fields: 4.0 times as large on 9 values (mark 50%). This missed our marks. In clamped AlScN it's 6 times. Films switch by nuclei and moving walls. That slope's relative changes, against those of coercive fields: the changes are 39% off; 12 of 14 go the right way. This met our marks."], "members": [{"member": "-3%", "r²SCAN+rVV10": 63.7, "r²SCAN": 59.3, "PBEsol": 63.7, "LDA": 67.1, "HSE06": 59.2}, {"member": "-2%", "r²SCAN+rVV10": 64.7, "r²SCAN": 60.5, "PBEsol": 64.2, "LDA": 67.5, "HSE06": 60.4}, {"member": "-1%", "r²SCAN+rVV10": 64.1, "r²SCAN": 61.1, "PBEsol": 61.8, "LDA": 64.4, "HSE06": 60.3}, {"member": "0%", "r²SCAN+rVV10": 60.7, "r²SCAN": 56.4, "PBEsol": 61.3, "LDA": 64.3, "HSE06": 56.1}, {"member": "1%", "r²SCAN+rVV10": 61.7, "r²SCAN": 58.7, "PBEsol": 60.4, "LDA": 62.8, "HSE06": 58.5}, {"member": "2%", "r²SCAN+rVV10": 59.0, "r²SCAN": 56.7, "PBEsol": 56.2, "LDA": 58.4, "HSE06": 56.5}, {"member": "3%", "r²SCAN+rVV10": 54.1, "r²SCAN": 51.6, "PBEsol": 52.6, "LDA": 54.5, "HSE06": 51.5}], "agreement": {"margin": 2.0, "all methods": {"on_each_member's_sign": {"agree": 7, "disagree": 0}, "on_each_pair's_order": {"agree": 11, "disagree": 0, "too_close_to_tell": 10}}, "r²SCAN against r²SCAN+rVV10": {"on_each_member's_sign": {"agree": 7, "disagree": 0}, "on_each_pair's_order": {"agree": 13, "disagree": 0, "too_close_to_tell": 8}, "mean_difference": -3.39, "mean_absolute_difference_as_percent_of_the_mean_size": 5.5, "mean_absolute_difference_in_changes_between_members_as_percent_of_their_mean_size": 24.7}, "PBEsol against r²SCAN+rVV10": {"on_each_member's_sign": {"agree": 7, "disagree": 0}, "on_each_pair's_order": {"agree": 13, "disagree": 0, "too_close_to_tell": 8}, "mean_difference": -1.11, "mean_absolute_difference_as_percent_of_the_mean_size": 2.1, "mean_absolute_difference_in_changes_between_members_as_percent_of_their_mean_size": 35.1}, "LDA against r²SCAN+rVV10": {"on_each_member's_sign": {"agree": 7, "disagree": 0}, "on_each_pair's_order": {"agree": 13, "disagree": 0, "too_close_to_tell": 8}, "mean_difference": 1.57, "mean_absolute_difference_as_percent_of_the_mean_size": 2.9, "mean_absolute_difference_in_changes_between_members_as_percent_of_their_mean_size": 47.1}, "HSE06 against r²SCAN+rVV10": {"on_each_member's_sign": {"agree": 7, "disagree": 0}, "on_each_pair's_order": {"agree": 12, "disagree": 0, "too_close_to_tell": 9}, "mean_difference": -3.64, "mean_absolute_difference_as_percent_of_the_mean_size": 6.0, "mean_absolute_difference_in_changes_between_members_as_percent_of_their_mean_size": 24.9}}}, {"quantity": "the polarisation that reverses by the layered hexagonal structure, in μC/cm²", "methods_and_checks": ["DFT, from structures that the learned potential PET-MAD proposed. Each semilocal functional has its own relaxations, and any other method is a single point on those of r²SCAN+rVV10. A film is a bulk cell, strained from its own composition's stress-free wurtzite phase. The nearest checks against measurements follow, for r²SCAN+rVV10. The polarisation, against the remanent one of AlScN, AlBN, AlYN, AlGdN, GaScN and ZnMgO films: 7% off on 15 values (mark 10%); the changes are 37% off; 6 of 6 go the right way. This met our marks."], "members": [{"member": "-3%", "r²SCAN+rVV10": 136.5, "r²SCAN": 136.1, "PBEsol": 135.8, "LDA": 138.1}, {"member": "-2%", "r²SCAN+rVV10": 131.0, "r²SCAN": 130.7, "PBEsol": 130.2, "LDA": 132.3}, {"member": "-1%", "r²SCAN+rVV10": 125.6, "r²SCAN": 125.3, "PBEsol": 124.6, "LDA": 126.5}, {"member": "0%", "r²SCAN+rVV10": 120.2, "r²SCAN": 120.1, "PBEsol": 119.0, "LDA": 120.7}, {"member": "1%", "r²SCAN+rVV10": 114.9, "r²SCAN": 114.9, "PBEsol": 113.5, "LDA": 115.0}, {"member": "2%", "r²SCAN+rVV10": 109.7, "r²SCAN": 109.8, "PBEsol": 107.9, "LDA": 109.3}, {"member": "3%", "r²SCAN+rVV10": 104.6, "r²SCAN": 104.9, "PBEsol": 102.4, "LDA": 103.5}], "agreement": {"margin": 0.3, "all methods": {"on_each_member's_sign": {"agree": 7, "disagree": 0}, "on_each_pair's_order": {"agree": 21, "disagree": 0}}, "r²SCAN against r²SCAN+rVV10": {"on_each_member's_sign": {"agree": 7, "disagree": 0}, "on_each_pair's_order": {"agree": 21, "disagree": 0}, "mean_difference": -0.1, "mean_absolute_difference_as_percent_of_the_mean_size": 0.2, "mean_absolute_difference_in_changes_between_members_as_percent_of_their_mean_size": 2.1}, "PBEsol against r²SCAN+rVV10": {"on_each_member's_sign": {"agree": 7, "disagree": 0}, "on_each_pair's_order": {"agree": 21, "disagree": 0}, "mean_difference": -1.3, "mean_absolute_difference_as_percent_of_the_mean_size": 1.1, "mean_absolute_difference_in_changes_between_members_as_percent_of_their_mean_size": 4.6}, "LDA against r²SCAN+rVV10": {"on_each_member's_sign": {"agree": 7, "disagree": 0}, "on_each_pair's_order": {"agree": 21, "disagree": 0}, "mean_difference": 0.414, "mean_absolute_difference_as_percent_of_the_mean_size": 0.7, "mean_absolute_difference_in_changes_between_members_as_percent_of_their_mean_size": 8.3}}}]}